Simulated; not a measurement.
{"series": "A molecule breaks one of a surface atom's bonds (the etchant: H₂O; the surface: Si(100)-(2×1), with one H on each dimer atom; the site: 1; the bond: to *Si (a back bond); the atom's end groups: (OH); the atom's bonds to the solid: 3)", "what_changes": "the proton's relay", "about": "These values are gathered from the members' own records, and the series may have further members that aren't given here. A pair of members is compared in the methods that have both. The methods disagree on it if two put it in opposite orders, each by more than any stated margin, and it's otherwise too close to tell if one is within that margin. Signs are counted likewise. A percentage is null where the mean size is within the margin. Agreement between methods doesn't show that they're right.", "quantities": [{"quantity": "the adsorption energy, in eV", "methods_and_checks": ["Plane-wave PAW DFT on slabs in VASP 6.6.1, with no zero-point terms. A learned potential proposed the structures, r²SCAN+rVV10 converged them, and any other method is a single point on those. Where 17 saddles from the same search were set against experiments, mostly for small molecules on silicon and metals, r²SCAN+rVV10's energy from the gas was off by 0.38 eV on average (70% of their mean size), and too low in 16. Against seven measured activation energies of eliminations from silanes, halodisilanes and germanes in the gas, r²SCAN+rVV10 with zero-point terms was off by 0.18 eV on average (8%), and missed our mark on the changes between like reactions (0.28 eV off, or about 100% of their mean size). On those molecules ωB97M-V (7%) and CCSD(T) (5%) met our marks. The highest step of one atom's removal didn't predict the measured activation energies of eight whole etches of Si and SiO₂, and missed our mark. Three of those, all by halogens or their atoms, had a stage for which no path to a stable product was found, and the other five were off by 0.8 eV on average (about 80%). These checks, and any counts of repeated searches, are from calculations in our DFT code, another code. The quickest 26 of 28 steps that were searched afresh in both codes had the same sort of outcome, though in one a search found only a part of the path. Their r²SCAN+rVV10 barriers and other energies differed by a mean 0.018 eV (under 2%), and by at most 0.05 eV but for two reaction energies (0.13 and 0.28 eV), whose searches probably found different products. The other 2 weren't compared. RPBE has no dispersion term, so can put a state that dispersion binds, as it does a large adsorbed molecule, far too high. The methods' agreement is therefore also counted without it. A value “on a cluster” is a hybrid's on the slab, corrected to the named method on a cluster that is cut from it, and so isn't independent of that hybrid's."], "members": [{"member": "NH₃", "note": "Its own record lists a doubt. Its path starts with one bond already parted, for which no saddle was located.", "r²SCAN+rVV10": -1.1, "HSE06-D3(BJ)": -1.03, "rev-vdW-DF2": -1.04, "RPBE": -0.28, "ωB97M-V on a cluster": -0.95}, {"member": "none", "note": "Its own record lists a doubt.", "r²SCAN+rVV10": -0.51, "HSE06-D3(BJ)": -0.48, "rev-vdW-DF2": -0.47, "RPBE": -0.14, "ωB97M-V on a cluster": -0.45}], "agreement": {"margin": 0.03, "all methods but RPBE and ωB97M-V on a cluster": {"on_each_member's_sign": {"agree": 2, "disagree": 0}, "on_each_pair's_order": {"agree": 1, "disagree": 0}}, "all methods": {"on_each_member's_sign": {"agree": 2, "disagree": 0}, "on_each_pair's_order": {"agree": 1, "disagree": 0}}, "HSE06-D3(BJ) against r²SCAN+rVV10": {"on_each_member's_sign": {"agree": 2, "disagree": 0}, "on_each_pair's_order": {"agree": 1, "disagree": 0}, "mean_difference": 0.05, "mean_absolute_difference_as_percent_of_the_mean_size": 6.2, "mean_absolute_difference_in_changes_between_members_as_percent_of_their_mean_size": 6.8}, "rev-vdW-DF2 against r²SCAN+rVV10": {"on_each_member's_sign": {"agree": 2, "disagree": 0}, "on_each_pair's_order": {"agree": 1, "disagree": 0}, "mean_difference": 0.05, "mean_absolute_difference_as_percent_of_the_mean_size": 6.2, "mean_absolute_difference_in_changes_between_members_as_percent_of_their_mean_size": 3.4}, "RPBE against r²SCAN+rVV10": {"on_each_member's_sign": {"agree": 2, "disagree": 0}, "on_each_pair's_order": {"agree": 1, "disagree": 0}, "mean_difference": 0.595, "mean_absolute_difference_as_percent_of_the_mean_size": 73.9, "mean_absolute_difference_in_changes_between_members_as_percent_of_their_mean_size": 76.3}, "ωB97M-V on a cluster against r²SCAN+rVV10": {"on_each_member's_sign": {"agree": 2, "disagree": 0}, "on_each_pair's_order": {"agree": 1, "disagree": 0}, "mean_difference": 0.105, "mean_absolute_difference_as_percent_of_the_mean_size": 13.0, "mean_absolute_difference_in_changes_between_members_as_percent_of_their_mean_size": 15.3}}}, {"quantity": "the reaction energy, in eV", "methods_and_checks": ["Plane-wave PAW DFT on slabs in VASP 6.6.1, with no zero-point terms. A learned potential proposed the structures, r²SCAN+rVV10 converged them, and any other method is a single point on those. Where 17 saddles from the same search were set against experiments, mostly for small molecules on silicon and metals, r²SCAN+rVV10's energy from the gas was off by 0.38 eV on average (70% of their mean size), and too low in 16. Against seven measured activation energies of eliminations from silanes, halodisilanes and germanes in the gas, r²SCAN+rVV10 with zero-point terms was off by 0.18 eV on average (8%), and missed our mark on the changes between like reactions (0.28 eV off, or about 100% of their mean size). On those molecules ωB97M-V (7%) and CCSD(T) (5%) met our marks. The highest step of one atom's removal didn't predict the measured activation energies of eight whole etches of Si and SiO₂, and missed our mark. Three of those, all by halogens or their atoms, had a stage for which no path to a stable product was found, and the other five were off by 0.8 eV on average (about 80%). These checks, and any counts of repeated searches, are from calculations in our DFT code, another code. The quickest 26 of 28 steps that were searched afresh in both codes had the same sort of outcome, though in one a search found only a part of the path. Their r²SCAN+rVV10 barriers and other energies differed by a mean 0.018 eV (under 2%), and by at most 0.05 eV but for two reaction energies (0.13 and 0.28 eV), whose searches probably found different products. The other 2 weren't compared. RPBE has no dispersion term, so can put a state that dispersion binds, as it does a large adsorbed molecule, far too high. The methods' agreement is therefore also counted without it. A value “on a cluster” is a hybrid's on the slab, corrected to the named method on a cluster that is cut from it, and so isn't independent of that hybrid's. A relay comes back unchanged, so it can't change this energy. Any differences here only show which forms of the surface and the product each case's search found."], "members": [{"member": "NH₃", "note": "Its own record lists a doubt.", "r²SCAN+rVV10": -0.43, "HSE06-D3(BJ)": -0.25, "rev-vdW-DF2": -0.32, "RPBE": 0.16, "ωB97M-V on a cluster": -0.41}, {"member": "none", "note": "Its own record lists a doubt. It's to the lowest product found, which is at another bond or site than the path. The path's own is -0.37 eV in r²SCAN+rVV10.", "r²SCAN+rVV10": -0.43, "HSE06-D3(BJ)": -0.24, "rev-vdW-DF2": -0.32, "RPBE": 0.16}], "agreement": {"margin": 0.03, "all methods but RPBE and ωB97M-V on a cluster": {"on_each_member's_sign": {"agree": 2, "disagree": 0}, "on_each_pair's_order": {"agree": 0, "disagree": 0, "too_close_to_tell": 1}}, "all methods": {"on_each_member's_sign": {"agree": 0, "disagree": 2}, "on_each_pair's_order": {"agree": 0, "disagree": 0, "too_close_to_tell": 1}}, "HSE06-D3(BJ) against r²SCAN+rVV10": {"on_each_member's_sign": {"agree": 2, "disagree": 0}, "on_each_pair's_order": {"agree": 0, "disagree": 0, "too_close_to_tell": 1}, "mean_difference": 0.185, "mean_absolute_difference_as_percent_of_the_mean_size": 43.0, "mean_absolute_difference_in_changes_between_members_as_percent_of_their_mean_size": null}, "rev-vdW-DF2 against r²SCAN+rVV10": {"on_each_member's_sign": {"agree": 2, "disagree": 0}, "on_each_pair's_order": {"agree": 0, "disagree": 0, "too_close_to_tell": 1}, "mean_difference": 0.11, "mean_absolute_difference_as_percent_of_the_mean_size": 25.6, "mean_absolute_difference_in_changes_between_members_as_percent_of_their_mean_size": null}, "RPBE against r²SCAN+rVV10": {"on_each_member's_sign": {"agree": 0, "disagree": 2}, "on_each_pair's_order": {"agree": 0, "disagree": 0, "too_close_to_tell": 1}, "mean_difference": 0.59, "mean_absolute_difference_as_percent_of_the_mean_size": 137.2, "mean_absolute_difference_in_changes_between_members_as_percent_of_their_mean_size": null}}}]}